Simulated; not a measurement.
{"series": "the step H in the O vacancy + H on a nearby anion → the vacancy + H₂, in a cell of charge +2, at the O vacancy of amorphous HfO₂ in a stack of amorphous HfO₂ on monolayer MoS₂, by its depth at interface 1, monolayer MoS₂ under amorphous HfO₂", "what_changes": "its depth, and with it the local bonds and strain, which differ from site to site", "about": "These values are gathered from the members' own records, and the series may have further members that aren't given here. A pair of members is compared in the methods that have both. The methods disagree on it if two put it in opposite orders, each by more than any stated margin, and it's otherwise too close to tell if one is within that margin. Signs are counted likewise. A percentage is null where the mean size is within the margin. Agreement between methods doesn't show that they're right.", "quantities": [{"quantity": "the barrier from the start, in eV", "methods_and_checks": ["Plane-wave PAW DFT, with waves that fade out about a cutoff of 510 eV and end at 561, the one k-point (¼, ¼, ¼) and 0.01 eV of Gaussian smearing. A learned potential proposed each route, and r²SCAN and HSE06 each relaxed its ends and its elastic band, unless a member's note says otherwise. The other hybrids are single points on HSE06's path, and the other functionals on r²SCAN's. Each member has its own lowest route, so the partner atoms can differ, as well as what the series changes. A route has a start and an end. Each is this route's own local minimum, with the reactants or the products side by side, and their lowest form can lie well under it. In this stack r²SCAN has rVV10 and HSE06 has D3(BJ), and the others have no dispersion. Against 10 measured activation energies of H₂'s reaction with dangling bonds and of the H's loss, with zero-point terms, HSE06 was 0.35 eV off on average (16% of their size). That missed our marks, but beat predicting no change between like cases. The others' mean misses were: HISS 0.36 eV (17%), r²SCAN 0.39 eV (18%). At the Si and Ge of a channel, its barriers counted from H₂ in the gas were on average 0.33 eV too low (21%), and its energies to free an H atom 0.48 eV too high (18%). Some of the measured barriers count from H₂ dissolved in the oxide, which could move that first error by 0.1 eV (6%) either way. Those are all in Si, SiGe, SiC or SiO₂, and no other material's, passivant's or step's energy was checked."], "members": [{"member": "at a depth of 1.1 Å (O160, which was bonded to two Hf)", "note": "In HSE06 and r²SCAN an atom over 5 Å away moves by over 0.4 Å between the ends, so the energies may include a change in the stack itself. In r²SCAN another route's start, with the reactants placed otherwise, lies 0.52 eV under this one's, so the barrier from there is that much higher. The two paths differ in whether Hf52–O143 changes, so some of the functionals' spread may come from that.", "HSE06": 1.19, "HISS": 1.27, "r²SCAN": 1.08}, {"member": "at a depth of 2.1 Å (O124, which was bonded to three Hf)", "note": "The two paths differ in whether Hf52–O143, Hf58–O159 and Hf63–O168 change, so some of the functionals' spread may come from that.", "HSE06": 0.67, "HISS": 0.75, "r²SCAN": 0.61}, {"member": "at a depth of 6.1 Å (O159, which was bonded to three Hf)", "note": "In r²SCAN another route's start, with the reactants placed otherwise, lies 0.45 eV under this one's, so the barrier from there is that much higher. In r²SCAN another route's end, with the products placed otherwise, lies 0.13 eV under this one's, so the barrier from there is that much higher.", "HSE06": 0.4, "HISS": 0.47, "r²SCAN": 0.31}], "agreement": {"margin": 0.05, "all methods": {"on_each_member's_sign": {"agree": 3, "disagree": 0}, "on_each_pair's_order": {"agree": 3, "disagree": 0}}, "HISS against HSE06": {"on_each_member's_sign": {"agree": 3, "disagree": 0}, "on_each_pair's_order": {"agree": 3, "disagree": 0}, "mean_difference": 0.0767, "mean_absolute_difference_as_percent_of_the_mean_size": 10.2, "mean_absolute_difference_in_changes_between_members_as_percent_of_their_mean_size": 1.3}, "r²SCAN against HSE06": {"on_each_member's_sign": {"agree": 3, "disagree": 0}, "on_each_pair's_order": {"agree": 3, "disagree": 0}, "mean_difference": -0.0867, "mean_absolute_difference_as_percent_of_the_mean_size": 11.5, "mean_absolute_difference_in_changes_between_members_as_percent_of_their_mean_size": 6.3}}}, {"quantity": "the reverse barrier, in eV", "methods_and_checks": ["Plane-wave PAW DFT, with waves that fade out about a cutoff of 510 eV and end at 561, the one k-point (¼, ¼, ¼) and 0.01 eV of Gaussian smearing. A learned potential proposed each route, and r²SCAN and HSE06 each relaxed its ends and its elastic band, unless a member's note says otherwise. The other hybrids are single points on HSE06's path, and the other functionals on r²SCAN's. Each member has its own lowest route, so the partner atoms can differ, as well as what the series changes. A route has a start and an end. Each is this route's own local minimum, with the reactants or the products side by side, and their lowest form can lie well under it. In this stack r²SCAN has rVV10 and HSE06 has D3(BJ), and the others have no dispersion. Against 10 measured activation energies of H₂'s reaction with dangling bonds and of the H's loss, with zero-point terms, HSE06 was 0.35 eV off on average (16% of their size). That missed our marks, but beat predicting no change between like cases. The others' mean misses were: HISS 0.36 eV (17%), r²SCAN 0.39 eV (18%). At the Si and Ge of a channel, its barriers counted from H₂ in the gas were on average 0.33 eV too low (21%), and its energies to free an H atom 0.48 eV too high (18%). Some of the measured barriers count from H₂ dissolved in the oxide, which could move that first error by 0.1 eV (6%) either way. Those are all in Si, SiGe, SiC or SiO₂, and no other material's, passivant's or step's energy was checked."], "members": [{"member": "at a depth of 1.1 Å (O160, which was bonded to two Hf)", "note": "In HSE06 and r²SCAN an atom over 5 Å away moves by over 0.4 Å between the ends, so the energies may include a change in the stack itself. In r²SCAN another route's start, with the reactants placed otherwise, lies 0.52 eV under this one's, so the barrier from there is that much higher. The two paths differ in whether Hf52–O143 changes, so some of the functionals' spread may come from that.", "HSE06": 1.23, "HISS": 1.27, "r²SCAN": 1.12}, {"member": "at a depth of 2.1 Å (O124, which was bonded to three Hf)", "note": "The two paths differ in whether Hf52–O143, Hf58–O159 and Hf63–O168 change, so some of the functionals' spread may come from that.", "HSE06": 0.29, "HISS": 0.33, "r²SCAN": 0.24}, {"member": "at a depth of 6.1 Å (O159, which was bonded to three Hf)", "note": "In r²SCAN another route's start, with the reactants placed otherwise, lies 0.45 eV under this one's, so the barrier from there is that much higher. In r²SCAN another route's end, with the products placed otherwise, lies 0.13 eV under this one's, so the barrier from there is that much higher.", "HSE06": 0.08, "HISS": 0.12, "r²SCAN": 0.08}], "agreement": {"margin": 0.05, "all methods": {"on_each_member's_sign": {"agree": 3, "disagree": 0}, "on_each_pair's_order": {"agree": 3, "disagree": 0}}, "HISS against HSE06": {"on_each_member's_sign": {"agree": 3, "disagree": 0}, "on_each_pair's_order": {"agree": 3, "disagree": 0}, "mean_difference": 0.04, "mean_absolute_difference_as_percent_of_the_mean_size": 7.5, "mean_absolute_difference_in_changes_between_members_as_percent_of_their_mean_size": 0.0}, "r²SCAN against HSE06": {"on_each_member's_sign": {"agree": 3, "disagree": 0}, "on_each_pair's_order": {"agree": 3, "disagree": 0}, "mean_difference": -0.0533, "mean_absolute_difference_as_percent_of_the_mean_size": 10.0, "mean_absolute_difference_in_changes_between_members_as_percent_of_their_mean_size": 9.6}}}, {"quantity": "the reaction energy, in eV", "methods_and_checks": ["Plane-wave PAW DFT, with waves that fade out about a cutoff of 510 eV and end at 561, the one k-point (¼, ¼, ¼) and 0.01 eV of Gaussian smearing. A learned potential proposed each route, and r²SCAN and HSE06 each relaxed its ends and its elastic band, unless a member's note says otherwise. The other hybrids are single points on HSE06's path, and the other functionals on r²SCAN's. Each member has its own lowest route, so the partner atoms can differ, as well as what the series changes. A route has a start and an end. Each is this route's own local minimum, with the reactants or the products side by side, and their lowest form can lie well under it. In this stack r²SCAN has rVV10 and HSE06 has D3(BJ), and the others have no dispersion. Against 10 measured activation energies of H₂'s reaction with dangling bonds and of the H's loss, with zero-point terms, HSE06 was 0.35 eV off on average (16% of their size). That missed our marks, but beat predicting no change between like cases. The others' mean misses were: HISS 0.36 eV (17%), r²SCAN 0.39 eV (18%). At the Si and Ge of a channel, its barriers counted from H₂ in the gas were on average 0.33 eV too low (21%), and its energies to free an H atom 0.48 eV too high (18%). Some of the measured barriers count from H₂ dissolved in the oxide, which could move that first error by 0.1 eV (6%) either way. Those are all in Si, SiGe, SiC or SiO₂, and no other material's, passivant's or step's energy was checked."], "members": [{"member": "at a depth of 1.1 Å (O160, which was bonded to two Hf)", "note": "In HSE06 and r²SCAN an atom over 5 Å away moves by over 0.4 Å between the ends, so the energies may include a change in the stack itself. In r²SCAN another route's start, with the reactants placed otherwise, lies 0.52 eV under this one's, so the barrier from there is that much higher. The two paths differ in whether Hf52–O143 changes, so some of the functionals' spread may come from that.", "HSE06": -0.04, "HISS": 0.0, "r²SCAN": -0.04}, {"member": "at a depth of 2.1 Å (O124, which was bonded to three Hf)", "note": "The two paths differ in whether Hf52–O143, Hf58–O159 and Hf63–O168 change, so some of the functionals' spread may come from that.", "HSE06": 0.38, "HISS": 0.42, "r²SCAN": 0.38}, {"member": "at a depth of 6.1 Å (O159, which was bonded to three Hf)", "note": "In r²SCAN another route's start, with the reactants placed otherwise, lies 0.45 eV under this one's, so the barrier from there is that much higher. In r²SCAN another route's end, with the products placed otherwise, lies 0.13 eV under this one's, so the barrier from there is that much higher.", "HSE06": 0.31, "HISS": 0.35, "r²SCAN": 0.22}], "agreement": {"margin": 0.05, "all methods": {"on_each_member's_sign": {"agree": 2, "disagree": 0, "too_close_to_tell": 1}, "on_each_pair's_order": {"agree": 3, "disagree": 0}}, "HISS against HSE06": {"on_each_member's_sign": {"agree": 2, "disagree": 0, "too_close_to_tell": 1}, "on_each_pair's_order": {"agree": 3, "disagree": 0}, "mean_difference": 0.04, "mean_absolute_difference_as_percent_of_the_mean_size": 16.4, "mean_absolute_difference_in_changes_between_members_as_percent_of_their_mean_size": 0.0}, "r²SCAN against HSE06": {"on_each_member's_sign": {"agree": 2, "disagree": 0, "too_close_to_tell": 1}, "on_each_pair's_order": {"agree": 3, "disagree": 0}, "mean_difference": -0.03, "mean_absolute_difference_as_percent_of_the_mean_size": 12.3, "mean_absolute_difference_in_changes_between_members_as_percent_of_their_mean_size": 21.4}}}]}